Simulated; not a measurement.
{"formula": "Sr3LaFe2O8", "space_group": "Amm2", "property": "orbital make-up of the electronic states", "method": {"name": "r²SCAN+U (U = 2.5 eV on Fe), with Löwdin's projections of the states", "program": "our DFT code", "known_error": "In our tests on eleven compounds of Cr to Ni, VASP's U, which acts on other orbitals than our DFT code's, gave the d states 1 to 9 points more of the valence edge, in one made the lowest empty state another band's, and moved the d states' centre up by up to 0.4 eV and the anion's p down by up to 0.6 in the five where those were compared, while another choice of orbitals often changes a share by 10 to 60% of itself."}, "notes": ["Our DFT code projects the states on free atoms' orbitals, made orthogonal by Löwdin's method, and our own script averages over energy, so counts and shares are approximate.", "A shell's centre is the mean energy of the middle 80% of its filled states, over all its element's atoms, and its marks are the means around their 10% and 90% points. Its count includes its share of the bonds, so a formally empty shell has one too.", "What a shell has below the lowest energy that is counted, as in the 2s bands of N, O and F, is left out, so its count can be short.", "Energies are from the valence-band top, and states are counted down to −12 eV. A shell may have gaps between its marks, so its centre is a mean and needn't be a level. Weight in a distant band can pull a mark far out, and the centre too.", "The U lowers the filled states of the shell that it acts on and raises the empty ones, so these figures depend on its size.", "The shares of the highest filled and the lowest empty state are means over any states that are degenerate with them. Those within 0.3 eV can differ, since a flatter band nearby can outweigh that state.", "The rest of the states lies in shells that aren't named, such as most elements' outer s, or in no orbital, as between the atoms. Most metals' empty p shells aren't projected on, so their neighbours' counts and shares take in part of that weight.", "The empty d shell of Sr is projected on for the shares, and not for the counts.", "The d shells of Sr and La are wide enough to take in part of the neighbours' states, so their weight in the filled states can be too high.", "The f shell of La is empty in the free atom, so its count is mixed in from other states, and its weight in the filled states depends much on the projection.", "The remaining notes are on the crystal's structure and ground state.", "In our tests on oxides, the gap in r²SCAN with a U missed measured ones by 0.5 eV on average, and was about as often too wide as too narrow.", "r²SCAN+U can choose the wrong magnetic order, or give one to a crystal that really has none."], "caution": "The crystal's structure or ground state is in some doubt; see the notes after the results.", "values": {"filled_shells": {"La 5d": {"electrons_per_atom": 1.2, "centre_eV": -2.78, "lower_mark_eV": -4.8, "upper_mark_eV": -1.6}, "La 4f": {"electrons_per_atom": 0.2, "centre_eV": -1.99, "lower_mark_eV": -4.0, "upper_mark_eV": -1.1}, "Fe 3d": {"electrons_per_atom": 5.6, "centre_eV": -6.09, "lower_mark_eV": -7.6, "upper_mark_eV": -2.4}, "O 2p": {"electrons_per_atom": 5.1, "centre_eV": -2.53, "lower_mark_eV": -5.2, "upper_mark_eV": -1.1}}, "shares_within_0.3_eV_of_the_valence_band_top_percent": {"O 2p": 73, "Fe 3d": 19, "Sr 4d": 2, "La 5d": 1, "the rest": 4}, "shares_within_0.3_eV_of_the_conduction_band_bottom_percent": {"O 2p": 68, "Fe 3d": 26, "Sr 4d": 1, "the rest": 4}, "shares_of_the_highest_filled_state_percent": {"O 2p": 73, "Fe 3d": 19, "Sr 4d": 1, "La 5d": 1, "the rest": 5}, "shares_of_the_lowest_empty_state_percent": {"O 2p": 69, "Fe 3d": 27, "the rest": 4}}, "structure": {"cell": {"a": 5.427, "b": 5.42, "c": 12.744}, "sites": [["Sr", "2a", 0, 0, 0], ["Sr", "2a", 0, 0, 0.2885], ["Sr", "2b", 0.5, 0, 0.4994], ["La", "2b", 0.5, 0, 0.7872], ["Fe", "2a", 0, 0, 0.6397], ["Fe", "2b", 0.5, 0, 0.145], ["O", "2a", 0, 0, 0.4856], ["O", "2a", 0, 0, 0.8031], ["O", "2b", 0.5, 0, 0.3087], ["O", "2b", 0.5, 0, 0.9682], ["O", "8f", 0.257, 0.247, 0.1451]], "relaxed_in": "r²SCAN+U (U = 2.5 eV on Fe)", "starting_structure": "a guess, made by putting other elements into another crystal's structure, and relaxing or resizing it with learned potentials"}, "ground_state": {"method": "r²SCAN+U", "program": "our DFT code", "energy_above_hull_meV_per_atom": 7, "magnetic_order": "antiferromagnetic"}, "notes_on_the_results": {"notes": ["The remaining notes are on the crystal's structure and ground state.", "The electrons with a U may settle in several states, and this is the lowest that a search found in this cell."]}, "run_times": {"this_property": ["Our DFT code, r²SCAN+U single point with density of states, 2 runs (28 atoms, 108 k-points, 500-point k-mesh for the density of states, spin-polarised): 2.3 to 2.4 min each on 16 vCPUs (AMD EPYC).", "Of these, the runs added for the analysis of the shells (methods run: r²SCAN+U) used 38 vCPU-minutes.", "Of these, the runs added for the analysis of the band edges (methods run: r²SCAN+U) used 37 vCPU-minutes.", "A calculation may also rest on runs that weren't added for it."]}}